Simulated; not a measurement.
{"formula": "K2BeF4", "space_group": "Pnma", "property": "band gap under pressure", "method": {"name": "r²SCAN, from cells of slightly less and more volume with the shape and atoms relaxed, at 0 K", "program": "dft", "known_error": "In our tests of r²SCAN on nine mostly stiff crystals without moments, the gap's dE/d ln V was on average 1.0 eV from the measured one and its dE/dP 7 meV per GPa, though a soft crystal's error per GPa can be many times that."}, "notes": ["The remaining notes are on the crystal's structure and ground state.", "The gap of a halide in r²SCAN is typically 25 to 35% too narrow, by our tests."], "caution": "The crystal's structure or ground state is in some doubt; see the notes after the results.", "values": {"gap_slope_with_pressure_meV_per_GPa": 181, "gap_slope_with_log_volume_eV": -6.45, "least_direct_gap_slope_with_log_volume_eV": -6.45, "hydrostatic_bulk_modulus_GPa": 35.6}, "structure": {"cell": {"a": 7.285, "b": 5.614, "c": 9.803}, "sites": [["K", "4c", 0.0143, 0.25, 0.1907], ["K", "4c", 0.3425, 0.25, 0.9076], ["Be", "4c", 0.2657, 0.25, 0.5799], ["F", "4c", 0.1919, 0.25, 0.4308], ["F", "4c", 0.4772, 0.25, 0.5856], ["F", "8d", 0.1893, 0.0252, 0.6517]], "relaxed_in": "r²SCAN", "starting_structure": "a calculated one from the Materials Project"}, "ground_state": {"method": "r²SCAN", "program": "dft", "energy_above_hull_meV_per_atom": 0, "band_gap_eV": 8.12, "magnetic_order": "none"}, "notes_on_the_results": {"notes": ["With 2% less and more volume (steps of 0.02 in ln V), and the shape and atoms relaxed, the pressure changes by +0.75 and −0.67 GPa, which is a bulk modulus of 35.6 GPa. Each 1% of volume changes a by 0.23%, b by 0.39% and c by 0.38%.", "The r²SCAN gap changes by +130 meV when squeezed and by −128 meV when stretched, so dE/d ln V is −6.45 eV and dE/dP is 181.2 meV per GPa.", "The gap stays direct, so the least direct gap has nearly the same slope.", "The remaining notes are on the crystal's structure and ground state.", "The crystal's relaxation began in space group Pna2_1 with 28 atoms in the primitive cell, and ended within 0.03 Å of the higher symmetry of space group Pnma.", "Learned potentials relaxed some other structures of this formula and put them higher, and DFT didn't calculate them, so one may still be lower."]}, "run_times": {"this_property": ["r²SCAN relaxation in a fixed cell, 6 runs (28 atoms, 96 k-points): from 11 s (1 step) to 43 s (4 steps) on 16 vCPUs, summing to 2.4 min.", "r²SCAN single point with band energies, 3 runs (28 atoms, 24 k-points, bands at 28 k-points): 9 to 26 s each on 16 vCPUs, summing to 44 s.", "Together these used 49 vCPU-minutes."]}}